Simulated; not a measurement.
{"formula": "Ba4Ru3O10", "space_group": "Cmce", "property": "relaxed structure and ground state", "method": {"name": "optB88-vdW", "program": "VASP 6.6.1", "in_general": "The crystal is relaxed with density functional theory in VASP, a plane-wave PAW code, using optB88-vdW, a nonlocal van der Waals functional, with spin. DFT starts from a learned potential's guess (PET-MAD or PET-OMat) where that lies near the starting structure, and from the starting structure too where the guess goes far. A few collinear magnetic orders are tried wherever a moment survives, and the relaxation keeps the starting symmetry unless such an order lowers it. All this is at 0 K, for perfectly ordered crystals, without zero-point energy, spin–orbit coupling or a Hubbard U. VASP gives the energies, forces and stresses, and our own optimiser moves the atoms and the cell, with the stress corrected for the finite cutoff."}, "structure": {"cell": {"a": 5.782, "b": 13.308, "c": 13.117}, "sites": [["Ba", "8f", 0, 0.0358, 0.3616], ["Ba", "8f", 0, 0.2385, 0.1113], ["Ru", "4a", 0, 0, 0], ["Ru", "8f", 0, 0.1246, 0.85], ["O", "8e", 0.25, 0.3767, 0.25], ["O", "8f", 0, 0.0349, 0.1532], ["O", "8f", 0, 0.2296, 0.353], ["O", "16g", 0.2303, 0.1112, 0.9651]], "relaxed_in": "optB88-vdW", "starting_structure": "a calculated one from the Materials Project", "before_relaxation": {"space_group": "Cmce", "cell": {"a": 5.823, "b": 13.325, "c": 13.107}, "sites": [["Ba", "8f", 0, 0.0352, 0.3616], ["Ba", "8f", 0, 0.2403, 0.1118], ["Ru", "4a", 0, 0, 0], ["Ru", "8f", 0, 0.1233, 0.8515], ["O", "8e", 0.25, 0.3796, 0.25], ["O", "8f", 0, 0.034, 0.1518], ["O", "8f", 0, 0.2334, 0.353], ["O", "16g", 0.2308, 0.1099, 0.9651]]}}, "values": {"volume_Å3_per_atom": 14.84, "density_g_per_cm3": 6.66, "formation_energy_eV_per_atom": -2.209, "band_gap_eV": 0.11, "least_direct_gap_eV": 0.15, "magnetic_order": "antiferromagnetic", "net_spin_moment_μB_per_formula_unit": 0.0, "largest_atomic_spin_moment_μB": 0.77}, "notes_on_the_results": {"notes": ["Relaxed Ba₄Ru₃O₁₀: space group Cmce, 34 atoms in the primitive cell, 14.84 Å³ per atom, 6.66 g/cm³", "Neighbours: Ba1 has 10 O at 2.58 to 2.95 Å. Ba2 has 10 O at 2.73 to 3.17 Å [1 more O at 3.41 Å]. Ru1 has 6 O (4 at 2.04 and 2 at 2.06 Å) and 2 Ru at 2.57 Å [RuO₆ octahedron, angles 81 to 99°]. Ru2 has 6 O at 1.94 to 2.12 Å and 1 Ru at 2.57 Å [RuO₆ octahedron, angles 82 to 96°]. O1 has 2 Ru at 1.95 Å (179° apart) and 4 Ba (2 at 2.95 and 2 at 2.96 Å). O2 and O4 have 2 Ru at 2.02 to 2.12 Å (76 to 79° apart) and 4 Ba at 2.73 to 2.93 Å. O3 has 1 Ru at 1.94 Å and 4 Ba (1 at 2.58, 2 at 2.93 and 1 at 3.17 Å). The shortest Ba–Ru distance is 3.45 Å and Ba–Ba 3.75 Å.", "Formation energy: −2.209 eV per atom, from bcc Ba (space group Im-3m), hcp Ru (space group P6_3/mmc) and O₂ molecules.", "Magnetism: antiferromagnetic, with no net moment. Spins are opposed in all of the Ru2–Ru2 pairs at 3.90 Å and in all at 5.15 Å. The spins form alternating (001) layers, 2.6 to 3.9 Å apart. The pairs that O bridges at over 140° are Ru–O–Ru at 3.90 Å (179°), all opposed. The moments within atomic spheres, whose radii are about 0.4 of each atom's shortest bond and so grow with it, are Ru2 ±0.77, O2 ±0.04, O3 ±0.13, O4 ±0.06 μB.", "This is the lowest state found from 19 collinear starts. On the structure relaxed from parallel spins, rougher runs with fewer k-points give the states these energies in meV per magnetic atom, by the share of Ru2–Ru2 pairs that are opposed: this order (all at 3.89 Å, all at 5.13 Å and all at 5.94 Å), −14.9; parallel (0.6 μB on Ru), 0; half at 3.89 Å, half at 5.13 Å and half at 5.94 Å (0.4 to 0.7 μB on Ru), +2.0; half at 3.89 Å, half at 5.13 Å and half at 5.94 Å (0.6 μB on Ru), +2.0. With each relaxed and with the full k-points, this state lies 24 meV per magnetic atom below parallel spins. The list leaves out further states, from +2.7 up. The atoms that count as magnetic here are 2/3 of the Ru.", "Band gap (optB88-vdW): 0.11 eV, indirect, from a point near k = (0.33, 1, 0) to the zone-boundary point k = (0.5, 0.5, 0). At their nearest, the two edges' k-points lie 0.30 Å⁻¹ apart. The least direct gap is 0.15 eV, at a point near k = (0.4, 1, 0). Here k is in the reciprocal axes of the conventional cell."]}, "run_times": {"this_calculation": ["The learned potential PET-MAD, first guess at the structure, which DFT may not use (34 atoms): 12 s on 4 vCPUs (AMD EPYC).", "VASP, optB88-vdW single point, 22 runs: from 3.5 min (34 atoms, 12 k-points, spin-polarised, light settings) to 2.7 h (68 atoms, 12 k-points, spin-polarised, light settings) on 32 vCPUs, summing to 7.2 h.", "The learned potential PET-OMat, finite-difference Hessian to precondition DFT's relaxation, 2 runs (34 atoms): 14 s each on 4 vCPUs (AMD EPYC).", "VASP, optB88-vdW relaxation, 2 runs (34 atoms, 48 k-points, spin-polarised): 29 min (4 steps) and 51 min (5 steps) on 32 vCPUs (AMD EPYC).", "VASP, optB88-vdW single point with band energies (34 atoms, 48 k-points, bands at 120 k-points, spin-polarised): 49 min on 32 vCPUs (AMD EPYC).", "Together these used 299 vCPU-hours."]}}